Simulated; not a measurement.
{"series": "Hf0.5Zr0.5O2 with 4 Y on cation sites and 2 anion vacancies, in a cell of 32 formula units, as a (111) film", "what_changes": "the strain", "about": "These values are gathered from the members' own records, and the series may have further members that aren't given here. A pair of members is compared in the methods that have both. The methods disagree on it if two put it in opposite orders, each by more than any stated margin, and it's otherwise too close to tell if one is within that margin. Signs are counted likewise. A percentage is null where the mean size is within the margin. Agreement between methods doesn't show that they're right.", "quantities": [{"quantity": "the monoclinic (P2₁/c) phase's energy over that of the polar phase in the film's named orientation, in meV per formula unit"}, {"quantity": "the tetragonal (P4₂/nmc) phase's energy over that of the polar phase in the film's named orientation, in meV per formula unit"}, {"quantity": "the best-oriented polar phase's energy over that of the polar phase in the film's named orientation, in meV per formula unit"}, {"quantity": "the polar phase's gap, in eV", "methods_and_checks": ["DFT, from structures that the learned potential PET-MAD proposed. Each semilocal functional has its own relaxations, and any other method is a single point on those of r²SCAN+rVV10. A film is a bulk cell, strained from its own composition's stress-free polar phase. The gap counts a defect's level. The nearest checks against measurements follow. The HSE06 gap, against a film of Hf0.5Zr0.5O2: 6% too high on 1 value (mark 10%). This met our marks."], "agreement": {"margin": 0.03, "all methods": {"on_each_pair's_order": {"agree": 2, "disagree": 0, "too_close_to_tell": 1}}, "r²SCAN against r²SCAN+rVV10": {"on_each_pair's_order": {"agree": 2, "disagree": 0, "too_close_to_tell": 1}, "mean_difference": 0.0433, "mean_absolute_difference_as_percent_of_the_mean_size": 1.0}, "PBEsol against r²SCAN+rVV10": {"on_each_pair's_order": {"agree": 2, "disagree": 0, "too_close_to_tell": 1}, "mean_difference": -0.433, "mean_absolute_difference_as_percent_of_the_mean_size": 10.4}, "HSE06 against r²SCAN+rVV10": {"on_each_pair's_order": {"agree": 3, "disagree": 0}, "mean_difference": 1.13, "mean_absolute_difference_as_percent_of_the_mean_size": 27.0}, "LDA against r²SCAN+rVV10": {"on_each_pair's_order": {"agree": 1, "disagree": 0}, "mean_difference": -0.45, "mean_absolute_difference_as_percent_of_the_mean_size": 10.7}}}, {"quantity": "the barrier to uniform reversal across the cation planes, in meV per formula unit"}, {"quantity": "the barrier on the lowest free path found, in meV per formula unit"}, {"quantity": "the polarisation that reverses across the cation planes, in μC/cm²", "methods_and_checks": ["DFT, from structures that the learned potential PET-MAD proposed. Each semilocal functional has its own relaxations, and any other method is a single point on those of r²SCAN+rVV10. A film is a bulk cell, strained from its own composition's stress-free polar phase. The nearest checks against measurements follow, for r²SCAN+rVV10. The polarisation by the tetragonal route, against spontaneous ones inferred from Y-doped HfO2 films: 12% off on 3 values (mark 20%). This met our marks. That polarisation, against √3 times the remanent one of (111) HfO2 films with Ce, Y or Zr: 2.1 times as large on 5 values (mark 20%); the changes are 46% off; 2 of 2 go the right way. This missed our marks. A remanent value counts only the part of a film that is polar and switches."]}]}